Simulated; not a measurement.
{"formula": "Rb2EuCdBi2", "space_group": "P-4m2", "property": "refractive index and optical absorption", "method": {"name": "r²SCAN+rVV10 by independent particles, moved to HSE06's gap, without excitons, local fields, phonons or spin–orbit coupling", "program": "dft", "known_error": "In our test on PbTe, whose gap spin–orbit coupling nearly closes, this method falsely made it a solar cell of 28% efficiency."}, "notes": ["Spin–orbit coupling, which is left out, may change the gap and this spectrum.", "The onsets share the error of HSE06's gap. In our tests on three rock-salt chalcogenides of divalent europium, HSE06's gap was 1 to 1.5 eV narrower than the measured one, and we have no test on its other compounds.", "The remaining notes are on the crystal's structure and ground state.", "r²SCAN can make the volume of a compound of divalent Eu 5% too small.", "r²SCAN puts europium's filled 4f states too high, so the real gap may be much wider than r²SCAN's.", "With spin–orbit coupling a gap in r²SCAN+rVV10 is usually too narrow, so it needn't be nearer the real one than the gap without.", "r²SCAN+rVV10 can choose the wrong magnetic order, or give one to a crystal that really has none."], "caution": "Some of these results are doubtful; see the notes after them.", "structure": {"cell": {"a": 5.167, "c": 8.774}, "sites": [["Rb", "2g", 0, 0.5, 0.353], ["Eu", "1a", 0, 0, 0], ["Cd", "1b", 0.5, 0.5, 0], ["Bi", "2g", 0, 0.5, 0.7893]], "relaxed_in": "r²SCAN+rVV10", "starting_structure": "a calculated one from the Open Quantum Materials Database"}, "values": {"refractive_index_at_long_wavelengths": 3.11, "electronic_permittivity": 9.66, "refractive_index_at_589_nm": 3.38, "refractive_index_at_589_nm_by_polarisation": {"across c": 3.39, "along c": 3.38}, "birefringence_at_long_wavelengths": 0.187, "birefringence_at_589_nm": 0.008, "abbe_number": null, "onset_of_direct_absorption_at_1_per_μm_eV": 0.8, "onset_above_band_gap_eV": 0.07, "onset_of_direct_absorption_at_10_per_μm_eV": 1.04, "direct_absorption_at_589_nm_per_μm": 10, "efficiency_of_an_ideal_solar_cell_0.5_μm_thick_by_direct_absorption_percent": 22.2}, "ground_state": {"method": "r²SCAN+rVV10", "program": "dft", "energy_above_hull_meV_per_atom": 0, "magnetic_order": "antiferromagnetic"}, "notes_on_the_results": {"notes": ["Spin–orbit coupling takes much of r²SCAN+rVV10's gap, so this spectrum, which lacks it, may be far from the real one.", "Every transition is moved up by 0.59 eV, which makes the least direct gap 0.75 eV, as in HSE06. The band gap in HSE06 is 0.72 eV, and without phonons nothing is absorbed between the two.", "The transition across r²SCAN+rVV10's least direct gap is weak: its Kane energy 2|p|²/m is 0.01 eV, as a mean over polarisations (0.02 across c and 0.01 along c). That is summed over the 3 transitions within about 0.03 eV of the lowest. The first transition at that point whose mean Kane energy is 1 eV or more lies 1.93 eV higher.", "Some polarisation reaches 1 per μm at 0.79 eV, and at 1.00 eV all of them do, a spread of 0.21 eV. By axis, it is first reached at 0.79 eV across c and 1.00 eV along c.", "Up to 8 eV, the mean ε₂, smoothed by 0.1 eV, has peaks of 5.3 at 1.1 eV, 11 at 2.8 eV and 12 at 4.1 eV.", "Light of 589 nm lies above the direct gap, so the index there is the real part of a complex one, which we haven't tested and which can change fast with the wavelength. The mean index rises by 0.5181 from 656 to 486 nm, for an Abbe number of 4.6, which doesn't count, since the crystal absorbs at or near those wavelengths.", "Sunlight (AM1.5G) offers 59.3 mA/cm² above the band gap of 0.72 eV, of which a film 500 nm thick on a mirror, with no reflection at its front, absorbs 54.1. With only the radiative loss of a perfect absorber with that gap, a film's efficiency would be 22.2%. That is as uncertain as the absorption near the edge.", "The shift exceeds the gap that it corrects, so the strength of the absorption near the edge is uncertain. Where that absorption is strong, the index is uncertain too, even at long wavelengths. In a magnet one shift for all transitions is crude, and those within an ion's own shell, which colour many such crystals, are missing. With Bi, spin–orbit coupling could lower the edge by anything from almost nothing to about 1.2 eV, and no value from this spectrum is corrected for that. If p, d or f levels of Bi form a band edge, spin–orbit coupling mixes them, which can brighten a weak or forbidden transition, though not one that parity forbids, and can shrink the spread between polarisations. r²SCAN+rVV10 misplaces the f levels of Eu, so the transitions from or to them are unreliable."]}, "run_times": {"this_property": ["HSE06 single point with band energies, 3 runs (12 atoms, 16 k-points, bands at 3 k-points, spin-polarised): 31 to 70 s each on 16 vCPUs, summing to 2.8 min.", "PBEsol+U single point, 2 runs (12 atoms, 9 k-points, spin-polarised): 15 to 19 s each on 4 vCPUs (Intel Xeon).", "PBEsol+U search for the lowest filling of the orbitals (12 atoms, 9 k-points, spin-polarised, light settings): 61 s on 4 vCPUs (Intel Xeon).", "r²SCAN+rVV10 single point with independent-particle optics (12 atoms, 200 k-points, 100-point k-mesh for the optics, 188 bands, k·p interpolation between the k-points, spin-polarised): 1.8 min on 16 vCPUs (Intel Xeon).", "r²SCAN+rVV10 single point with independent-particle optics (12 atoms, 200 k-points, 1 k-point for the optics, 41 empty bands, spin-polarised): 2.3 min on 16 vCPUs (Intel Xeon).", "Together these used 1.9 vCPU-hours."]}}